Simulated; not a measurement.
{"formula": "K3FeSe3", "space_group": "P2_1/c", "property": "magnetic ordering temperature, exchange couplings and magnons", "method": {"name": "r²SCAN linear response, with a classical Monte Carlo", "program": "The DFT code and UppASD 6.0.2"}, "notes": ["The spins are turned slightly, with all the electrons free to relax, and the energy is mapped on E = −Σ J e·e over pairs of unit vectors, so a positive J favours parallel spins.", "The Curie–Weiss temperature is much rougher than an ordering temperature, and can have the wrong sign where couplings compete.", "A coupling's neighbours are the number of such pairs that an atom of its first site has, on average.", "With the same couplings, quantum spins S would have mean-field and Curie–Weiss temperatures (S + 1)/S times as large as these classical ones.", "An element's sites are numbered as they come in the structure.", "The remaining notes are on the crystal's structure and ground state.", "Without a U, the gap in r²SCAN+rVV10 of a compound with moments on an open d shell can be several times too narrow.", "r²SCAN+rVV10 can choose the wrong magnetic order, or give one to a crystal that really has none."], "caution": "Some of these results are doubtful; see the notes after them.", "structure": {"cell": {"a": 7.99, "b": 12.691, "c": 10.376, "beta": 127.42}, "sites": [["K", "4e", 0.1197, 0.1282, 0.4791], ["K", "4e", 0.149, 0.0786, 0.8948], ["K", "4e", 0.3771, 0.6871, 0.5833], ["Fe", "4e", 0.4377, 0.0581, 0.346], ["Se", "4e", 0.1413, 0.1723, 0.1874], ["Se", "4e", 0.3475, 0.6157, 0.8748], ["Se", "4e", 0.3725, 0.5531, 0.2615]], "relaxed_in": "r²SCAN+rVV10", "starting_structure": "a measured one from the Crystallography Open Database"}, "values": {"neel_temperature_K": 29, "mean_field_temperature_K": 596, "curie_weiss_temperature_K": -635, "model_keeps_the_order": true, "magnon_bandwidth_meV": 28, "mean_spins_with_what_they_induce_μB": {"Fe": 4.68}, "chief_couplings": [{"pair": "Fe–Fe", "distance_Å": 3.08, "neighbours": 1, "spins": "opposed", "J_meV": -146.6}, {"pair": "Fe–Fe", "distance_Å": 6.9, "neighbours": 2, "spins": "parallel", "J_meV": -1.9}, {"pair": "Fe–Fe", "distance_Å": 7.96, "neighbours": 1, "spins": "opposed", "J_meV": -3.6}, {"pair": "Fe–Fe", "distance_Å": 8.73, "neighbours": 2, "spins": "opposed", "J_meV": -1.9}]}, "ground_state": {"method": "r²SCAN+rVV10", "program": "dft", "energy_above_hull_meV_per_atom": 0, "magnetic_order": "antiferromagnetic"}, "notes_on_the_results": {"notes": ["In this calculation it is an insulator. The moments on Se1 (0.25 μB) and Se3 (0.27 μB) count as induced, and not as spins. Induced moments are by Hirshfeld's partitioning.", "All of one atom's couplings add up to: Fe +154 meV. In such a sum each counts as positive where it favours this order. The model fades them out between 7 and 14 Å, and each sum is of the faded ones, though the chief couplings are given whole. In the model, parallel spins lie 159 meV per spin above this order, with the structure held.", "In the model this order is stable against every small turn, so no spiral, canting or other order lies lower.", "In one direction its order has next to no stiffness, since its layers or chains are hardly coupled or since couplings cancel, and a lone layer or chain of such spins never quite orders. So the Monte Carlo's figure is only an estimate: the temperature at which the order spreads across the finite sample that was simulated, or across one of its layers. Whether and where the real crystal orders would depend on its anisotropy and on quantum fluctuations, which are left out.", "The magnons are from linear spin-wave theory without anisotropy, and long waves travel at 17 km/s in the fastest direction and 1.2 in the slowest. But the long waves depend too much on distant couplings for that to be given as a value.", "The response is on a k-mesh of 16 points, with a smearing of 0.05 eV.", "For Cr, Mn, Fe and Ni, r²SCAN's couplings are usually too strong (judging by Alaei et al., arXiv:2504.15764). Classical spins order too low, which partly hides that in the temperature."]}, "run_times": {"this_property": ["r²SCAN single point (56 atoms, 12 k-points, spin-polarised, light settings): 29 s on 16 vCPUs (AMD EPYC).", "r²SCAN single point with exchange couplings (56 atoms, 16 k-points, spin-polarised): 10 min on 60 vCPUs (Intel Xeon).", "UppASD, classical Heisenberg Monte Carlo temperature scan with the model's ground state and spin waves (8 spins and 196 couplings per cell, supercells of some thousands of spins): 6.2 min on 2 vCPUs (AMD EPYC).", "UppASD, classical Heisenberg Monte Carlo temperature scan with the model's ground state and spin waves, repeated with runs 16 times as long (8 spins and 196 couplings per cell, supercells of some thousands of spins): 25 min on 4 vCPUs (AMD EPYC).", "Together these used 12 vCPU-hours."]}}